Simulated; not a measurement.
{"formula": "CaFe2Al2C", "space_group": "P4/mmm", "property": "band gap", "method": {"name": "HSE06, without phonons or spin–orbit coupling", "program": "dft", "known_error": "In our tests HSE06 closed several narrow gaps, of up to 0.3 eV, and an optical one of 0.75 eV. A zero can also be false where the real crystal has a lower symmetry."}, "notes": ["The remaining notes are on the crystal's structure and ground state.", "r²SCAN puts the magnetic metals Cr, Fe and Co too low in energy beside many of their compounds, so one that has been made can seem unstable, most of all where that element is among its competing phases.", "r²SCAN can give a metal moments that are too large, or that the real one lacks, and can choose the wrong order."], "caution": "The crystal's structure or ground state is in some doubt; see the notes after the results.", "structure": {"cell": {"a": 3.898, "c": 5.741}, "sites": [["Ca", "1a", 0, 0, 0], ["Fe", "2e", 0, 0.5, 0.5], ["Al", "2h", 0.5, 0.5, 0.2329], ["C", "1b", 0, 0, 0.5]], "relaxed_in": "r²SCAN", "starting_structure": "a calculated one from the Alexandria database"}, "values": {"band_gap_eV": 0.0}, "ground_state": {"method": "r²SCAN", "program": "dft", "energy_above_hull_meV_per_atom": 215, "band_gap_eV": 0.0, "magnetic_order": "antiferromagnetic"}, "notes_on_the_results": {"notes": ["The remaining notes are on the crystal's structure and ground state.", "In its magnetic order, a distortion strains the crystal by up to 1.0%, which is averaged out in the structure that is given."]}, "run_times": {"this_property": ["HSE06 single point with band energies (12 atoms, 5×5×5 k-mesh, bands at 15 k-points, spin-polarised): 54 s on 16 vCPUs (AMD EPYC).", "HSE06 single point (12 atoms, 5×5×5 k-mesh, spin-polarised): 48 s on 16 vCPUs (AMD EPYC).", "Together these used 27 vCPU-minutes."]}}